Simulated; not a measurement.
{"formula": "Cs2RbTl3Br6", "space_group": "C2/m", "property": "effective masses", "method": {"name": "r²SCAN+rVV10 without spin–orbit coupling or phonons, as the bare bands' conductivity masses, averaged over each edge's carriers at 300 K", "program": "The DFT code and BoltzTraP2 26.3.1", "known_error": "Without spin–orbit coupling, masses in compounds of Tl, Pb, Bi, Po or At can be far off, and in our tests on two lead chalcogenides were about four times the measured ones or more."}, "notes": ["A carrier's mass is the harmonic mean over directions.", "The distance to the next band is the least at one k-point, among the states within 0.1 eV of the edge.", "Spin–orbit coupling on its heavy atoms can change the masses markedly.", "Coordinates of k are in the reciprocal axes of the conventional cell.", "The remaining notes are on the crystal's structure and ground state.", "Without spin–orbit coupling, the gap in r²SCAN+rVV10 of a halide of Tl or Pb is typically about 10% too narrow.", "With spin–orbit coupling a gap in r²SCAN+rVV10 is usually too narrow, so it needn't be nearer the real one than the gap without."], "values": {"electron_mass_mₑ": 0.48, "electron_masses_by_direction_mₑ": {"at 19° from [101]": 0.41, "along b": 0.42, "at 22° from [10−1]": 0.71}, "electron_density_of_states_mass_mₑ": 0.48, "effective_density_of_conduction_states_at_300_K_per_cm3": 8.2e+18, "conduction_bottom_at": "zone-boundary point k = (1, 0, −0.5)", "distance_to_the_next_conduction_band_eV": 0.56, "hole_mass_mₑ": 3.0, "hole_masses_by_direction_mₑ": {"along b": 2.2, "along c": 2.2, "normal to the bc plane": 11}, "hole_density_of_states_mass_mₑ": 6.6, "effective_density_of_valence_states_at_300_K_per_cm3": 4.2e+20, "valence_top_at": "zone-boundary point k = (0.5, 0.5, −0.5)", "distance_to_the_next_valence_band_eV": 0.0}, "structure": {"cell": {"a": 21.026, "b": 4.844, "c": 9.681, "beta": 102.41}, "sites": [["Cs", "4i", 0.3337, 0, 0.6738], ["Rb", "2a", 0, 0, 0], ["Tl", "2c", 0, 0, 0.5], ["Tl", "4i", 0.333, 0, 0.17], ["Br", "4i", 0.1605, 0, 0.5903], ["Br", "4i", 0.1656, 0, 0.0597], ["Br", "4i", 0.4931, 0, 0.2509]], "relaxed_in": "r²SCAN+rVV10", "starting_structure": "a calculated one from the Alexandria database"}, "ground_state": {"method": "r²SCAN+rVV10", "program": "dft", "energy_above_hull_meV_per_atom": 42, "magnetic_order": "none"}, "run_times": {"this_property": ["r²SCAN+rVV10 single point with band energies, 5 runs (12 atoms, 25 k-points): from 8 s (bands at 264 k-points) to 27 s (bands at 320 k-points) on 16 vCPUs, summing to 81 s.", "r²SCAN+rVV10 single point with band energies, 2 runs (12 atoms, 25 k-points): 12 s (bands at 5 k-points) and 13 s (bands at 1 k-point) on 4 vCPUs (Intel Xeon).", "BoltzTraP2, band interpolation and Boltzmann transport (12 atoms, 4 bands, 530 irreducible k-points): 16 s on 4 vCPUs (Intel Xeon).", "Together these used 24 vCPU-minutes."]}}